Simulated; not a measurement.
{"formula": "Pb2OsF8", "space_group": "P-1", "property": "magnetic ground state among collinear orders", "method": {"name": "r²SCAN+rVV10", "program": "dft", "known_error": "On insulators without a U in our tests, it told rightly whether a magnet has a net moment or is an antiferromagnet in 124 of 135, missed measured ordered moments by 0.4 μB on average, and gave an order to 9 of 22 that really have none. Its competing phases and elements may have used any of our builds. Put on one zero, their energies agreed within 0.13 meV per atom in nine of ten, but about one magnetic run in fifty ended in another state."}, "notes": ["The moments are spins alone, and a site's is that within a sphere whose radius is about 0.4 of its atom's shortest bond. That holds only a third to three quarters of a 4d or 5d ion's spin.", "A label such as F2 counts that element's sites, in the structure's order.", "The values with spin–orbit coupling rest on a further run, with no atom moved and the spins started along c. All the others leave it out.", "Without a U, the gap in r²SCAN+rVV10 of a compound with moments on an open d shell can be several times too narrow.", "The magnetic orders were compared without spin–orbit coupling, which is strong on Os, and can change which is lowest."], "caution": "Some of these results are doubtful; see the notes after them.", "structure": {"cell": {"a": 4.674, "b": 6.613, "c": 7.175, "alpha": 64.69, "beta": 75, "gamma": 50.38}, "sites": [["Pb", "2i", 0.0054, 0.6671, 0.657], ["Os", "1a", 0, 0, 0], ["F", "2i", 0.2418, -0.0073, 0.7301], ["F", "2i", -0.1221, 0.3619, 0.9623], ["F", "2i", 0.3616, 0.3936, 0.4551], ["F", "2i", 0.4424, 0.8132, 0.1416]], "relaxed_in": "r²SCAN+rVV10", "starting_structure": "a calculated one from the Alexandria database"}, "values": {"magnetic_order": "antiferromagnetic", "kind_of_order_is_decided_in_this_method": false, "net_moment_μB_per_formula_unit": 0.0, "site_moments_μB": {"Os": [0.98, -0.98], "F2": [0.03, -0.03], "F4": [0.11, -0.11]}, "with_spin_orbit": {"sizes_of_spin_moments_μB": {"Os": 0.92}}, "without_it_on_the_same_k_points": {"sizes_of_spin_moments_μB": {"Os": 0.98}}, "list_of_orders": [{"order": "the ground state's order (spins opposed in all of the Os–Os pairs at 4.67 Å, none at 5.11 Å and all at 7.18 Å)", "energy_meV_per_magnetic_atom": -0.7}, {"order": "spins opposed in all of the Os–Os pairs at 4.67 Å, all at 5.11 Å and none at 7.18 Å", "energy_meV_per_magnetic_atom": -0.5}, {"order": "spins opposed in all of the Os–Os pairs at 4.67 Å, none at 5.11 Å and none at 7.18 Å", "energy_meV_per_magnetic_atom": -0.5}, {"order": "spins opposed in all of the Os–Os pairs at 4.67 Å, all at 5.11 Å and all at 7.18 Å", "energy_meV_per_magnetic_atom": -0.2}, {"order": "parallel spins", "energy_meV_per_magnetic_atom": 0}]}, "ground_state": {"method": "r²SCAN+rVV10", "program": "dft", "energy_above_hull_meV_per_atom": 36}, "notes_on_the_results": {"notes": ["By their coarse meshes of k-points, the list's energies can be several meV off.", "The lowest orders that were compared lie within 1 meV per magnetic atom of each other, so in this method the crystal would order only below about 10 K, if at all, unless other pairs of spins couple more strongly.", "The crystal's relaxation moved far from the starting structure.", "The magnetic order is undecided, since the lowest states are too close to rank with confidence. One of them has a net moment of 2.0 μB per formula unit, and the values are for another. Spins are opposed in all of the Os–Os pairs at 4.67 Å and in none at 5.11 Å. The spins form alternating (111) layers, 4.3 Å apart.", "This is the lowest state found from 13 collinear starts. The list's distances and energies, per Os, are from rougher runs with fewer k-points, on the structure relaxed from parallel spins. With the full k-points, and relaxed only where that promised a gain, this state lies 0.7 meV per Os below parallel spins. Relaxing this order promised next to no gain, so its structure is the one to which the parallel start relaxed. The gap depends on the order: in r²SCAN+rVV10 and on the same k-points, another state, with a net moment of 2.0 μB per formula unit, has a gap that is 0.11 eV narrower. The list leaves out further states, from 0.0 up."]}}